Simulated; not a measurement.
{"formula": "LaInS3", "space_group": "Pnma", "property": "point defect", "of": {"defect": "interstitial H"}, "method": {"name": "DD-RSH-CAM supercell at one k-point, with the atoms held where r²SCAN left them after a search in PBEsol, and corrected for its size", "program": "VASP 6.6.1, with our DFT code for the band gap and the permittivities, and pydefect 0.10.1 for the correction", "known_error": "Hydrogen's levels were 0.13 eV from measured ones on average in eight semiconductors."}, "notes": ["Charges from +1 to −1 were calculated, in a supercell of 80 atoms whose images lie 11.4 Å apart. There, at one mean-value k-point, away from Γ, VASP relaxed eleven defect structures with PBEsol, and then, with r²SCAN, the best at each charge that the defect held. A relaxation stops, often at its first step in the second functional, once it is predicted to gain under 4 meV more in the first or 8 meV in the second, and that gain is counted. One that runs out of steps may have up to 50 meV left. The size correction (after Kumagai and Oba) uses a static permittivity of 24 to 25 by axis.", "Only its likeliest places were calculated, so a lower one may have been missed. Only the nearest neighbours are listed, so longer bonds may be left out.", "The remaining notes are on the crystal's structure and ground state.", "The gap in r²SCAN is typically 20 to 30% too narrow, by our tests."], "caution": "Some of these results are doubtful; see the notes after them.", "structure": {"cell": {"a": 8.061, "b": 4.034, "c": 13.656}, "sites": [["La", "4c", 0.0942, 0.25, 0.1692], ["In", "4c", 0.3387, 0.25, 0.9414], ["S", "4c", 0.1824, 0.25, 0.783], ["S", "4c", 0.3491, 0.25, 0.5118], ["S", "4c", 0.4756, 0.25, 0.1151]], "relaxed_in": "r²SCAN", "starting_structure": "a calculated one from the Open Quantum Materials Database"}, "values": {"host_band_gap_eV": 1.96, "stable_charges": [1, -1], "transition_levels": [{"charges": "+1/-1", "above_valence_band_eV": 1.81, "below_conduction_band_eV": 0.15}]}, "ground_state": {"method": "r²SCAN", "program": "our DFT code", "energy_above_hull_meV_per_atom": 20, "magnetic_order": "none"}, "notes_on_the_results": {"notes": ["VASP then ran DD-RSH-CAM on three of the defect's structures and on the perfect cell, with the atoms held. Those are the states that were stable in r²SCAN or might become so, and the hybrid hasn't tested any other charge. The valence-band top is the perfect cell's highest level, moved by r²SCAN's step from its k-point to the true top, and the gap of 2.0 eV is DD-RSH-CAM's by our DFT code. DD-RSH-CAM's share of exact exchange falls from 100% at short range to 12% at long range, which is the inverse of the crystal's electronic permittivity, and is half way between at 0.4 Å.", "As the Fermi level rises through the gap, the defect's charge goes from +1 to −1. (+1/−1) lies 1.81 eV above the valence-band top and 0.15 eV below the conduction-band bottom. It takes more than one electron at once (negative U), and there the charge 0 lies 0.14 eV higher by a hydrogen-like estimate.", "Counting from the valence-band top, the study from r²SCAN's energies, in HSE06's gap of 1.8 eV, has (+1/−1) at 1.63 eV. That puts (+1/−1) 0.16 eV below HSE06's conduction-band bottom.", "At a charge of +1, it has 1 S at 1.37 Å. At a charge of −1, it has 2 La at 2.06 Å and 2 S at 2.46 Å.", "Much of the conduction-band bottom lies on La, whose 4f levels r²SCAN misplaces, so the defect's levels are less sure than usual."]}, "run_times": {"this_property": ["Our DFT code, r²SCAN DFPT permittivity and Born charges with their ground state (20 atoms, 36 k-points, further k-points of its own for the field's response): 46 s on 16 vCPUs (AMD EPYC).", "Our DFT code, RPA@r²SCAN dielectric matrix at one q-point with its ground state (20 atoms, 2 k-points, 1,852 empty bands, 150 eV screening cutoff): 69 s on 16 vCPUs (AMD EPYC).", "Our DFT code, DD-RSH-CAM single point (20 atoms, 32 k-points): 1.9 min on 32 vCPUs (AMD EPYC).", "Our DFT code, DD-RSH-CAM's screened stand-in single point with band energies (20 atoms, 32 k-points, bands at 2 k-points): 3.1 min on 32 vCPUs (Intel Xeon).", "Our DFT code, r²SCAN single point (20 atoms, 24 k-points): 8 s on 4 vCPUs (AMD EPYC 9R45).", "Our DFT code, HSE06 single point with band energies (20 atoms, 32 k-points, bands at 2 k-points): 3.7 min on 32 vCPUs (Intel Xeon).", "Our DFT code, r²SCAN single point with band energies (20 atoms, 48 k-points, bands at 4 k-points): 32 s on 4 vCPUs (Intel Xeon Platinum 8488C).", "Our DFT code, r²SCAN DFPT Γ-point phonons, permittivity and Born charges with their ground state (20 atoms, 36 k-points, further k-points of its own for the field's response): 98 s on 16 vCPUs (AMD EPYC).", "pydefect, finite-size charge corrections, 15 runs: 2 to 3 s each on 4 vCPUs, summing to 37 s.", "Its runs, timed or not, include those on the perfect crystal, and the semilocal search for the defect's structures."]}}